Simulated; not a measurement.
{"formula": "Cs2TlTiOF5", "space_group": "I4mm", "property": "Bader charges", "method": {"name": "r²SCAN, with Bader's analysis of the density", "program": "our DFT code", "known_error": "In our tests on over 100 crystals, our DFT code's and VASP's mean charges of an element differed by 0.01 e in the median, and by about 0.3 e at most, in perchlorates, where our DFT code's match a calculation with all the electrons."}, "notes": ["A Bader charge is not an oxidation state: in a salt it's usually smaller, and in an alloy it also counts how the atoms share the space.", "Our own script averages the atoms' charges, and gives any maximum of the density on a bond between two like atoms of a non-metal or metalloid to those atoms.", "The values leave out spin–orbit coupling.", "The remaining notes are on the crystal's structure and ground state.", "In a wide-gap oxide of Ti, V, Nb, Ta, Mo or W, the gap in r²SCAN is typically 0 to 15% below the measured edge of absorption, by our tests."], "structure": {"cell": {"a": 6.54, "c": 9.185}, "sites": [["Cs", "4b", 0, 0.5, 0], ["Tl", "2a", 0, 0, 0.2447], ["Ti", "2a", 0, 0, 0.7647], ["O", "2a", 0, 0, 0.9504], ["F", "2a", 0, 0, 0.5365], ["F", "8c", 0.2083, 0.2083, 0.741]], "relaxed_in": "r²SCAN", "starting_structure": "a calculated one from the Open Quantum Materials Database"}, "values": {"mean_charges_e": {"Cs": 0.91, "Tl": 0.86, "Ti": 2.39, "O": -1.1, "F": -0.8}, "mean_basin_volumes_Å3": {"Cs": 34.7, "Tl": 26.9, "Ti": 6.8, "O": 16.9, "F": 15.3}}, "ground_state": {"method": "r²SCAN", "program": "our DFT code", "energy_above_hull_meV_per_atom": 0, "magnetic_order": "none"}, "run_times": {"this_property": ["Our DFT code, r²SCAN single point with Bader charges (10 atoms, 192 k-points): 14 s on 4 vCPUs (Intel Xeon)."]}}